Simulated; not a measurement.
{"formula": "CaWO4", "space_group": "I4_1/a", "property": "the gap and the moments in a hybrid functional", "method": {"name": "a hybrid functional, starting from the crystal as relaxed in r²SCAN", "program": "dft", "settings": {"hybrid": "PBE0"}, "run_in": "PBE0", "as_run": ["The DFT code calculated the crystal as relaxed in r²SCAN, with no atom moved, in PBE0, which has 25% exact exchange at every range, with the rest of exchange and correlation from PBE."], "in_general": "Bands and any moments are made self-consistent in the hybrid from the ground state's magnetic order, with atoms held and without spin–orbit coupling. The less a crystal screens, the more exact exchange it needs. In our tests against 125 nonmagnetic solids' measured gaps, HSE06 was mostly nearer where PBE0 gave under 5 eV, which averaged 0.5 too wide. PBE0 was nearer above. Beyond 6.5 eV both fell short. The DFT code gives the levels and the moments, and our own scripts find the band edges among them."}, "notes": ["The DFT code calculated the crystal as relaxed in r²SCAN, with no atom moved, in PBE0, which has 25% exact exchange at every range, with the rest of exchange and correlation from PBE."], "values": {"band_gap_by_PBE0_in_eV": 6.48}, "structure": {"origin_choice": 2, "cell": {"a": 5.241, "c": 11.345}, "sites": [["Ca", "4a", 0, 0.25, 0.125], ["W", "4b", 0, 0.25, 0.625], ["O", "16f", 0.1539, 0.0086, 0.7109]], "relaxed_in": "r²SCAN", "starting_structure": "a measured one from the Crystallography Open Database"}, "notes_on_the_results": {"notes": ["Band gap (PBE0): 6.48 eV, direct, at Γ. r²SCAN's own gap is 4.60 eV, and direct."]}, "run_times": {"this_calculation": ["PBE0 single point with band energies (12 atoms, 32 k-points, bands at 3 k-points): 15 s on 16 vCPUs (AMD EPYC)."]}}